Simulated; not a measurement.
{"formula": "Sr6TiO8", "space_group": "Fm-3m", "property": "band gap under pressure", "method": {"name": "r²SCAN, from cells of slightly less and more volume with the shape and atoms relaxed, at 0 K", "program": "dft", "known_error": "In our tests of r²SCAN on nine mostly stiff crystals without moments, the gap's dE/d ln V was on average 1.0 eV from the measured one and its dE/dP 7 meV per GPa, though a soft crystal's error per GPa can be many times that."}, "notes": ["The remaining notes are on the crystal's structure and ground state.", "In a wide-gap oxide of Ti, V, Nb, Ta, Mo or W, the gap in r²SCAN is typically 0 to 15% below the measured edge of absorption, by our tests."], "caution": "Some of these results are doubtful; see the notes after them.", "values": {"gap_slope_with_pressure_meV_per_GPa": null, "gap_slope_with_log_volume_eV": null, "least_direct_gap_slope_with_log_volume_eV": null, "hydrostatic_bulk_modulus_GPa": 97.7}, "structure": {"cell": {"a": 10.024}, "sites": [["Sr", "24d", 0, 0.25, 0.25], ["Ti", "4a", 0, 0, 0], ["O", "8c", 0.25, 0.25, 0.25], ["O", "24e", 0.203, 0, 0]], "relaxed_in": "r²SCAN", "starting_structure": "a guess, made by putting other elements into a structure that a learned potential had relaxed, and scaling its cell"}, "ground_state": {"method": "r²SCAN", "program": "dft", "energy_above_hull_meV_per_atom": 74, "band_gap_eV": 3.73, "magnetic_order": "none"}, "notes_on_the_results": {"notes": ["With 2% less and more volume (steps of 0.02 in ln V), and the shape and atoms relaxed, the pressure changes by +2.04 and −1.87 GPa, which is a bulk modulus of 97.7 GPa.", "The r²SCAN gap changes by +71 meV when squeezed and by −102 meV when stretched. Those make no single slope. The squeezed side alone gives a dE/d ln V of −3.56 eV and the stretched side −5.12, and neither counts as a result.", "The least direct gap changes by +69 meV when squeezed and by −100 meV when stretched. Those make no single slope. The squeezed side alone gives a dE/d ln V of −3.47 eV and the stretched side −5.00, and neither counts as a result."]}, "run_times": {"this_property": ["r²SCAN relaxation in a fixed cell, 3 runs (15 atoms, 6×6×6 k-mesh): from 6 s (1 step) to 8 s (3 steps) on 16 vCPUs (AMD EPYC), summing to 21 s.", "r²SCAN single point with band energies, 3 runs (15 atoms, 4×4×4 k-mesh, bands at 8 k-points): 5 to 7 s each on 4 vCPUs (AMD EPYC), summing to 17 s.", "Together these used 6.7 vCPU-minutes."]}}